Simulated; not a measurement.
{"formula": "Na2C6O4Br2·4H2O", "space_group": "P-1", "property": "Seebeck coefficient against doping and temperature", "of": {"carriers": "holes"}, "method": {"name": "Boltzmann equation at a constant relaxation time, on HSE06's bands with spin–orbit coupling, as our own script fitted them to its levels and r²SCAN's", "program": "The DFT code and BoltzTraP2 26.3.1", "known_error": "In our only tests with gaps over 1 eV in r²SCAN, on three oxides and TiCoSb, whose gaps reach 2.2 eV, it fell short of all 14 measured coefficients, typically by a third. Our checks add no k-points between the lines that a note describes, so a value can occasionally be off by several times what they show, above all where many bands cross near an edge, as in a supercell."}, "notes": ["Each mass is that of one parabolic band with as many holes and the same conductivity or Seebeck coefficient.", "While one sign of carrier conducts, the coefficient depends on how the relaxation time changes with energy, and not on its length. The second set of values has scattering in proportion to the density of states, which in doped crystals missed measurements by more, nearly always falling short, and sometimes had the wrong sign.", "The highest power factor is sought among the dopings of 10¹⁷ to 10²¹ per cm³ that give the coefficient the carriers' own sign, and leave the Fermi level within 0.5 eV of the gap.", "Doping only moves the Fermi level in the static crystal's bands, which is crude at 10²¹ per cm³. Phonon drag and polarons are left out, and whether the crystal can be so doped or so heated isn't calculated.", "The remaining notes are on the crystal's structure and ground state.", "The gap in r²SCAN+rVV10 is typically 20 to 30% too narrow, by our tests."], "caution": "Some of these results are doubtful; see the notes after them.", "values": {"net_doping_per_cm3": [1e+18, 1e+19, 1e+20, 1e+21], "seebeck_coefficient_microvolt_per_K": {"300 K": [705, 506, 306, null], "600 K": [730, 532, 332, 123], "900 K": [744, 546, 346, 139]}, "seebeck_coefficient_with_scattering_by_density_of_states_microvolt_per_K": {"300 K": [715, 516, 316, null], "600 K": [732, 533, 333, 121], "900 K": [746, 548, 348, 141]}, "seebeck_coefficient_by_axis_microvolt_per_K": {"best conducting": {"300 K": [705, 506, 306, null], "600 K": [730, 531, 332, null], "900 K": [null, null, null, null]}, "second": {"300 K": [710, 512, 312, 106], "600 K": [736, 537, 338, 127], "900 K": [745, 547, 347, null]}, "third": {"300 K": [null, null, null, null], "600 K": [null, null, null, null], "900 K": [null, null, null, null]}}, "conductivity_over_relaxation_time_1e18_per_ohm_m_s": {"300 K": [0.013, 0.13, 1.3, 12], "600 K": [0.01, 0.1, 0.99, null], "900 K": [0.0077, 0.077, 0.76, null]}, "conductivity_over_relaxation_time_by_axis_1e18_per_ohm_m_s": {"best conducting": {"300 K": [0.034, 0.34, 3.4, 32], "600 K": [0.027, 0.27, 2.6, null], "900 K": [null, null, null, null]}, "second": {"300 K": [0.0037, 0.037, 0.37, 3.6], "600 K": [0.0031, 0.031, 0.31, 2.8], "900 K": [0.0024, 0.024, 0.24, null]}, "third": {"300 K": [null, null, null, null], "600 K": [null, null, null, null], "900 K": [null, null, null, null]}}, "fermi_level_below_the_valence_band_top_eV": {"300 K": [-0.16, -0.1, -0.04, 0.04], "600 K": [-0.36, -0.24, -0.12, 0.02], "900 K": [-0.57, -0.4, -0.21, -0.01]}, "conductivity_mass_in_electron_masses": {"300 K": [2.2, 2.2, 2.2, 2.4], "600 K": [2.8, 2.8, 2.9, null], "900 K": [3.6, 3.7, 3.7, null]}, "seebeck_mass_in_electron_masses": {"300 K": [5.2, 5.1, 5.0, null], "600 K": [3.1, 3.1, 3.1, 2.3], "900 K": [2.3, 2.3, 2.3, 1.8]}, "highest_power_factor_over_relaxation_time_1e10_W_per_m_K2_s": {"300 K": null, "600 K": null, "900 K": null}, "doping_at_that_power_factor_per_cm3": {"300 K": null, "600 K": null, "900 K": null}, "seebeck_coefficient_at_that_power_factor_microvolt_per_K": {"300 K": null, "600 K": null, "900 K": null}, "gap_of_these_bands_eV": 2.34}, "structure": {"cell": {"a": 7.809, "b": 8.636, "c": 9.81, "alpha": 108.17, "beta": 111.77, "gamma": 93.84}, "sites": [["Na", "2i", 0.1468, 0.1491, 0.0014], ["Na", "2i", 0.3005, 0.0356, 0.6904], ["H", "2i", 0.0422, 0.8561, 0.3189], ["H", "2i", 0.0729, 0.0393, 0.342], ["H", "2i", 0.1769, 0.81, 0.905], ["H", "2i", 0.243, 0.8773, 0.0896], ["H", "2i", 0.3545, 0.8911, 0.3513], ["H", "2i", 0.3577, 0.0578, 0.3207], ["H", "2i", 0.4766, 0.289, 0.9861], ["H", "2i", 0.466, 0.8295, 0.9275], ["C", "2i", 0.2564, 0.518, 0.3601], ["C", "2i", 0.2488, 0.6587, 0.4747], ["C", "2i", 0.2667, 0.3627, 0.3753], ["C", "2i", 0.258, 0.3434, 0.524], ["C", "2i", 0.2539, 0.4859, 0.6399], ["C", "2i", 0.2557, 0.6434, 0.6292], ["O", "2i", 0.0193, 0.0649, 0.7242], ["O", "2i", 0.1446, 0.8729, 0.9897], ["O", "2i", 0.2378, 0.7984, 0.4634], ["O", "2i", 0.2789, 0.2364, 0.2771], ["O", "2i", 0.2537, 0.2012, 0.5295], ["O", "2i", 0.2594, 0.7746, 0.7331], ["O", "2i", 0.3945, 0.9497, 0.2946], ["O", "2i", 0.4365, 0.1768, 0.9782], ["Br", "2i", 0.2467, 0.5386, 0.1706], ["Br", "2i", 0.2425, 0.46, 0.8218]], "relaxed_in": "r²SCAN+rVV10", "starting_structure": "a measured one from the Crystallography Open Database"}, "ground_state": {"method": "r²SCAN+rVV10", "program": "dft", "energy_above_hull_meV_per_atom": 187, "magnetic_order": "none"}, "notes_on_the_results": {"notes": ["The bands are r²SCAN's, corrected by a fit to HSE06's own levels at 36 k-points. Near the edges the fit misses a point that is left out of it by about 2 meV, on average.", "The bands have a gap of 2.34 eV, against a gap of 1.59 eV in r²SCAN with spin–orbit coupling.", "Within 0.3 eV of their top, the valence bands have maxima at a point near k = (−0.38, 0.08, 0.19) (2 valleys) and at the zone-boundary point k = (0.5, 0, −0.5) (one valley, 0.15 eV lower). Here k is in the reciprocal axes of the conventional cell. Valleys with a barrier of under 15 meV between them count as one. Where two bands cross, the interpolation can make the crossing look like a valley.", "The sums count the calculated bands' states within 1.2 eV of the band edges, with BoltzTraP2's limit on the Fermi function's argument (fd._FD_XMAX) set to 60. For the second set, our script finds the mean squared velocity at each energy in bins of 0.005 meV, on up to eight randomly shifted k-meshes.", "BoltzTraP2 interpolated the bands from 1,828 k-points that symmetry leaves distinct, and misses further points near the edges by about 2 meV. The crystal's lattice planes lie up to 8.5 Å apart, so each k-point near a band edge was put on a line of 16 across the zone, at right angles to those planes. As a check, the sums were repeated with lines of half as many, and with a Fourier series that is smoother from one line to the next, each time with other random shifts. That changes the given tables of Seebeck coefficients and conductivities by 5% or less, with a coefficient's size taken as at least 86 μV/K and at most 500. Any that it changes by over 5%, or doesn't give, is null, as is an axis's coefficient wherever its conductivity is. So is any mass or power factor that rests on one, or itself changes by over 10%, or whose best doping isn't settled. The values along an axis are null wherever it conducts under 2% as well as the best, since the fit's errors of a few meV can exceed the bands' own dispersion along it.", "The values without an axis are for grains of all orientations side by side. In so low a symmetry the axes are the conductivity's principal ones, which are found anew at each doping and temperature. It can conduct under 5% as well along the third as it does at best, so the coefficient there is of little use.", "The remaining notes are on the crystal's structure and ground state.", "Its volume ends 6% smaller than in the measured structure from which it began. The calculation leaves out thermal and zero-point expansion."]}, "run_times": {"this_property": ["r²SCAN single point, 2 runs (52 atoms): 14 s (3×3×3 k-mesh) and 21 s (80 k-points) on 16 vCPUs (AMD EPYC).", "r²SCAN single point with band energies, 3 runs (52 atoms, 3×3×3 k-mesh): from 15 s (bands at 30 k-points) to 29 s (bands at 78 k-points) on 16 vCPUs (AMD EPYC), summing to 71 s.", "r²SCAN+SOC single point with band energies, 8 runs (52 atoms, 3×3×3 k-mesh): from 24 s (bands at 6 k-points) to 2.6 min (bands at 69 k-points) on 16 vCPUs, summing to 10 min.", "Gaussian-process model of a hybrid's correction to the bands, 3 runs: 1 to 2 s each on 4 vCPUs (AMD EPYC), summing to 5 s.", "HSE06+SOC single point with band energies, 5 runs (52 atoms, 8 k-points, bands at 6 k-points, light settings): 2.3 to 3.3 min each on 32 vCPUs (Intel Xeon), summing to 14 min.", "r²SCAN+SOC single point with band energies, 22 runs (52 atoms, 3×3×3 k-mesh, bands at 70 k-points): 89 s to 3.3 min each on 16 vCPUs (Intel Xeon), summing to 43 min.", "BoltzTraP2, band interpolation and Boltzmann transport, 3 runs (52 atoms, 6 bands): from 13 s (916 irreducible k-points) to 22 s (1,828 irreducible k-points) on 4 vCPUs (AMD EPYC), summing to 57 s.", "BoltzTraP2, band interpolation and search for valleys (52 atoms, 6 bands, 294 irreducible k-points): 4 s on 4 vCPUs (AMD EPYC).", "Together these used 22 vCPU-hours."]}}